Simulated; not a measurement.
{"material": "PbSn₀.₇₅Ti₀.₂₅O₃/SrHfO₃ on CaHfO₃(001)", "family": "junctions of perovskite oxides", "design": {"substrate": "CaHfO3", "face": "001", "first": "PbSn0.75Ti0.25O3", "second": "SrHfO3"}, "junction": "PbSn₀.₇₅Ti₀.₂₅O₃/SrHfO₃ on CaHfO₃(001)", "structure": "perovskite", "substrate": "CaHfO₃", "face": "(001)", "method": {"program": "dft", "version": "0.2.0 for most permittivities and relaxations of superlattices", "settings": "PAW at 520 eV. Each layer is relaxed in r²SCAN as a strained bulk crystal. Its band edges are those of a dielectric-dependent hybrid, which is PBE0 with its share of exact exchange set once to the inverse of the layer's electronic permittivity in r²SCAN. r²SCAN adds the shifts from a finer k-mesh and from spin–orbit coupling. The potentials at the atoms of an r²SCAN superlattice line up the two layers, whose middles are held while the interfaces relax, and the barriers are the mean of its two interfaces'."}, "check_against_measurements": {"summary": "The barrier for holes was compared with five measured junctions (Schafranek et al., 2011; Treske et al., 2015; Baniecki et al., 2017; Kim et al., 2019; Hoffmann et al., 2026), which are too few for a verdict. Two of the five are photoemission values that their authors think 0.3 and 0.4 eV too small, and two more junctions were left out since laboratories disagree. Its mean error was 0.58 eV in a value, more than the measured values' mean size of 0.34 eV, and 0.43 eV in a change between two junctions, which beats predicting no change (0.73 eV) only through one of the five. Two barriers calculated as 1.1 eV were measured as 0.16 and 0.30 eV, and one calculated as −0.54 eV as 0.15 eV. HSE06, which hadn't been chosen beforehand, did better on the same five, with 0.37 eV in a value and 0.16 eV in a change. The barrier for electrons did worse than predicting no change, with a mean error of 1.2 eV on six junctions, whose values were derived from valence offsets and gaps, or from tunnelling fits that their authors call underestimates (Kim et al., 2017 and 2019; Cho et al., 2021). Alloys and the gaps are unchecked.", "properties": {"barrier for holes": {"bar": "missed, with too few cases, an error in a change of 0.43 eV, against a bar of 0.35 and 0.73 for predicting no change, and an error in a value of 0.58 eV, against a bar of 0.17", "least_change_taken_as_resolved": "0.75 eV"}}, "failed": {"barrier for electrons": "an error in a change of 0.83 eV, against a bar of 0.13 and 0.27 for predicting no change"}}, "warnings": "An alloy is one small ordered cell, the interfaces are undoped, and the atoms don't vibrate. Whether a layer could be grown, or would relax its strain, separate or take another structure, is untested. Each bulk layer keeps a centre of inversion, so a ferroelectric is calculated unpolarised. The superlattice's free planes can polarise. In five junctions with a titanate, barring their moves in the plane changed the r²SCAN line-up by up to 0.05 eV. Relaxed in the DFT code's r²SCAN, eleven alloys' lattice constants lay from 0.1% below to 0.8% above the interpolated ones, so an alloy's strains can be out by that much. Two B cations in equal amounts are in rock-salt order, whose gap may be far from a random alloy's. The layers share an AO plane at one interface and a BO₂ plane at the other, and the barriers are the mean of the two. Those planes leave no charge even where the cations' valences differ, so any electron gas is left out.", "definitions": "The barrier for electrons is the second layer's conduction edge less the first's, and that for holes is the first's valence edge less the second's. Of the four methods, the last is the result, and the only one that the check against measurements speaks of. The substrate only sets the lattice in the plane. Strain is positive under tension, against a lattice that in an alloy is interpolated linearly between calculated ones.", "barriers_from_the_first_layer_into_the_second_eV": {"r²SCAN": {"electrons": 1.215, "holes": 0.552}, "HSE06": {"electrons": 1.383, "holes": 0.825}, "dielectric-dependent hybrid": {"electrons": 1.608, "holes": 1.186}, "that hybrid with spin–orbit coupling": {"electrons": 1.793, "holes": 1.121}}, "calculated_alignment": "straddling (type I)", "layers": [{"material": "PbSn₀.₇₅Ti₀.₂₅O₃", "is_an_ordered_model_of_an_alloy": true, "strains_along_the_cell_vectors_in_the_plane_percent": [-1.21, -1.21], "principal_strains_in_the_plane_percent": [-1.21, -1.21], "strain_along_the_growth_percent": 1.43, "mean_bonds_A": {"Sn–O": 2.057, "Ti–O": 1.976}, "mean_B_O_B_angles_degrees": {"in the plane": 162.2, "across the plane": 166.1}, "electronic_permittivity_r2scan": 5.93, "share_of_exact_exchange": 0.169, "orbitals_of_the_edges_r2scan": {"valence": {"O 2s": 0.006, "O 2p": 0.7, "Sn 5p": 0.009, "Pb 6s": 0.279, "Pb 6p": 0.005}, "conduction": {"O 2s": 0.042, "O 2p": 0.094, "Sn 5s": 0.007, "Sn 5p": 0.039, "Ti 3d": 0.641, "Pb 6s": 0.015, "Pb 6p": 0.161}}, "gap_eV": {"r²SCAN": 2.918, "HSE06": 3.557, "dielectric-dependent hybrid": 3.662, "that hybrid with spin–orbit coupling": 3.397}, "structure_before_relaxing_A": {"symbols": ["O", "O", "O", "O", "O", "O", "O", "O", "O", "O", "O", "O", "Sn", "Sn", "Sn", "Ti", "Pb", "Pb", "Pb", "Pb"], "cell": [[5.641, 0.0, 0.0], [0.0, 5.641, 0.0], [0.0, 0.0, 8.134119]], "positions": [[1.269225, 1.551275, -0.203357], [4.089725, 1.269225, 0.203357], [1.551275, 4.371775, -0.203357], [4.371775, 4.089725, 0.203357], [0.282044, 0.0, 2.03353], [2.538456, 2.8205, 2.03353], [1.269225, 1.551275, 4.270417], [4.089725, 1.269225, 3.863703], [1.551275, 4.371775, 4.270417], [4.371775, 4.089725, 3.863703], [-0.282044, 0.0, 6.100589], [3.102544, 2.8205, 6.100589], [0.0, 0.0, 0.0], [2.8205, 2.8205, 0.0], [0.0, 0.0, 4.06706], [2.8205, 2.8205, 4.06706], [2.8205, 0.0, 2.03353], [0.0, 2.8205, 2.03353], [2.8205, 0.0, 6.100589], [0.0, 2.8205, 6.100589]]}, "structure_after_relaxing_A": {"symbols": ["O", "O", "O", "O", "O", "O", "O", "O", "O", "O", "O", "O", "Sn", "Sn", "Sn", "Ti", "Pb", "Pb", "Pb", "Pb"], "cell": [[5.641, 0.0, 0.0], [0.0, 5.641, 0.0], [-0.049371, -0.020698, 8.190733]], "positions": [[1.050175, 1.699817, 8.197232], [3.936278, 1.114461, 0.186813], [1.65535, 4.505841, 8.00392], [4.541454, 3.920484, -0.006499], [0.172667, -0.202276, 2.049556], [2.647332, 2.978518, 2.088505], [1.51845, 1.334186, 4.084156], [4.257025, 1.521386, 3.914311], [1.334604, 4.098916, 4.276422], [4.073179, 4.286116, 4.106577], [5.418962, 0.181578, 6.141176], [2.944296, 2.641784, 6.102228], [-0.0, -0.0, 0.0], [2.8205, 2.8205, 0.0], [-0.024686, -0.010349, 4.095366], [2.795814, 2.810151, 4.095366], [2.769795, -0.056338, 2.125765], [0.040511, 2.848426, 2.076825], [2.821834, 0.03564, 6.064968], [-0.089882, 2.771875, 6.113908]]}}, {"material": "SrHfO₃", "is_an_ordered_model_of_an_alloy": false, "strains_along_the_cell_vectors_in_the_plane_percent": [-2.4, -2.4], "principal_strains_in_the_plane_percent": [-2.4, -2.4], "strain_along_the_growth_percent": 2.43, "mean_bonds_A": {"Hf–O": 2.066}, "mean_B_O_B_angles_degrees": {"in the plane": 152.8, "across the plane": 180.0}, "electronic_permittivity_r2scan": 4.11, "share_of_exact_exchange": 0.244, "orbitals_of_the_edges_r2scan": {"valence": {"O 2p": 0.98, "Hf 5p": 0.008, "Hf 4f": 0.01}, "conduction": {"O 2p": 0.035, "Hf 5d": 0.965}}, "gap_eV": {"r²SCAN": 4.685, "HSE06": 5.765, "dielectric-dependent hybrid": 6.457, "that hybrid with spin–orbit coupling": 6.312}, "structure_before_relaxing_A": {"symbols": ["O", "O", "O", "O", "O", "O", "O", "O", "O", "O", "O", "O", "Hf", "Hf", "Hf", "Hf", "Sr", "Sr", "Sr", "Sr"], "cell": [[5.641, 0.0, 0.0], [0.0, 5.641, 0.0], [0.0, 0.0, 8.294261]], "positions": [[1.269225, 1.551275, -0.20736], [4.089725, 1.269225, 0.20736], [1.551275, 4.371775, -0.20736], [4.371775, 4.089725, 0.20736], [0.282045, 0.0, 2.073565], [2.538455, 2.8205, 2.073565], [1.551275, 1.269225, 4.354491], [4.371775, 1.551275, 3.93977], [1.269225, 4.089725, 4.354491], [4.089725, 4.371775, 3.93977], [-0.282045, 0.0, 6.220695], [3.102545, 2.8205, 6.220695], [0.0, 0.0, 0.0], [2.8205, 2.8205, 0.0], [0.0, 0.0, 4.14713], [2.8205, 2.8205, 4.14713], [2.8205, 0.0, 2.073565], [0.0, 2.8205, 2.073565], [2.8205, 0.0, 6.220695], [0.0, 2.8205, 6.220695]]}, "structure_after_relaxing_A": {"symbols": ["O", "O", "O", "O", "O", "O", "O", "O", "O", "O", "O", "O", "Hf", "Hf", "Hf", "Hf", "Sr", "Sr", "Sr", "Sr"], "cell": [[5.641, 0.0, 0.0], [0.0, 5.641, 0.0], [0.0, -0.000198, 8.372807]], "positions": [[1.069298, 1.751013, 8.372226], [3.889798, 1.069289, 0.000581], [1.751202, 4.571513, 8.372226], [4.571702, 3.889789, 0.000581], [0.000876, -5e-05, 2.093202], [2.819624, 2.82045, 2.093202], [1.751202, 1.06919, 4.186985], [4.571702, 1.751112, 4.185822], [1.069298, 3.88969, 4.186985], [3.889798, 4.571612, 4.185822], [5.640124, -0.000149, 6.279605], [2.821376, 2.820351, 6.279605], [0.0, 0.0, -0.0], [2.8205, 2.8205, -0.0], [-0.0, -9.9e-05, 4.186404], [2.8205, 2.820401, 4.186404], [2.820316, -5e-05, 2.093202], [0.000184, 2.82045, 2.093202], [2.820684, -0.000149, 6.279605], [-0.000184, 2.820351, 6.279605]]}}], "superlattice": {"thicknesses_A": {"PbSn₀.₇₅Ti₀.₂₅O₃": 22.5, "SrHfO₃": 27.2}, "atoms_held": [1, 3, 6, 8, 11, 14, 17, 20, 23, 26, 29, 31, 34, 36, 39, 42, 45, 48, 51, 53, 56, 59, 63, 66, 70, 73, 76, 79, 82, 85, 89, 92, 95, 98, 102, 105, 108, 111, 115, 118], "structure_before_relaxing_A": {"symbols": ["O", "O", "O", "O", "O", "O", "O", "O", "O", "O", "O", "O", "O", "O", "O", "O", "O", "O", "O", "O", "O", "O", "O", "O", "O", "O", "O", "O", "O", "O", "O", "O", "O", "Sn", "Sn", "Sn", "Sn", "Sn", "Sn", "Sn", "Sn", "Ti", "Ti", "Ti", "Pb", "Pb", "Pb", "Pb", "Pb", "Pb", "Pb", "Pb", "Pb", "Pb", "Pb", "O", "O", "O", "O", "O", "O", "O", "O", "O", "O", "O", "O", "O", "O", "O", "O", "O", "O", "O", "O", "O", "O", "O", "O", "O", "O", "O", "O", "O", "O", "O", "O", "O", "O", "O", "O", "O", "O", "O", "Hf", "Hf", "Hf", "Hf", "Hf", "Hf", "Hf", "Hf", "Hf", "Hf", "Hf", "Hf", "Hf", "Sr", "Sr", "Sr", "Sr", "Sr", "Sr", "Sr", "Sr", "Sr", "Sr", "Sr", "Sr", "Sr"], "cell": [[5.641, 0.0, 0.0], [0.0, 5.641, 0.0], [-0.13577, -0.057563, 49.736138]], "positions": [[1.099546, 1.720515, 0.006499], [1.050175, 1.699817, 8.197232], [1.000804, 1.679119, 16.387965], [3.886907, 1.093763, 8.377546], [3.837536, 1.073065, 16.568279], [1.568951, 4.468976, 49.549326], [1.65535, 4.505841, 8.00392], [1.605979, 4.485143, 16.194653], [4.492083, 3.899786, 8.184234], [4.442712, 3.879088, 16.374967], [0.172667, 5.438724, 2.049556], [0.123296, 5.418026, 10.240289], [0.073925, 5.397328, 18.431022], [2.647332, 2.978518, 2.088505], [2.597961, 2.95782, 10.279238], [2.54859, 2.937122, 18.469971], [1.51845, 1.334186, 4.084156], [1.469079, 1.313488, 12.274889], [1.419708, 1.29279, 20.465622], [4.257025, 1.521386, 3.914311], [4.207654, 1.500688, 12.105044], [4.158283, 1.47999, 20.295777], [1.334604, 4.098916, 4.276422], [1.285233, 4.078218, 12.467155], [1.235862, 4.05752, 20.657888], [4.073179, 4.286116, 4.106577], [4.023808, 4.265418, 12.29731], [3.974437, 4.24472, 20.488043], [5.418962, 0.181578, 6.141176], [5.369591, 0.16088, 14.331909], [2.944296, 2.641784, 6.102228], [2.894925, 2.621086, 14.292961], [2.845554, 2.600388, 22.483694], [0.0, 0.0, 0.0], [5.591629, 5.620302, 8.190733], [5.542258, 5.599604, 16.381466], [2.771129, 2.799802, 8.190733], [2.721758, 2.779104, 16.381466], [5.616314, 5.630651, 4.095366], [5.566943, 5.609953, 12.286099], [5.517572, 5.589255, 20.476832], [2.795814, 2.810151, 4.095366], [2.746443, 2.789453, 12.286099], [2.697072, 2.768755, 20.476832], [2.769795, 5.584662, 2.125765], [2.720424, 5.563964, 10.316498], [2.671053, 5.543266, 18.507231], [0.040511, 2.848426, 2.076825], [-0.00886, 2.827728, 10.267558], [5.582769, 2.80703, 18.458291], [2.821834, 0.03564, 6.064968], [2.772463, 0.014942, 14.255701], [5.551118, 2.771875, 6.113908], [5.501747, 2.751177, 14.304641], [5.452376, 2.730479, 22.495374], [0.933528, 1.694242, 24.617136], [0.933528, 1.694044, 32.989943], [0.933528, 1.693846, 41.36275], [3.754028, 1.01232, 24.618298], [3.754028, 1.012122, 32.991105], [3.754028, 1.011924, 41.363912], [3.889798, 1.069289, 0.000581], [1.615432, 4.514742, 24.617136], [1.615432, 4.514544, 32.989943], [1.615432, 4.514346, 41.36275], [4.435932, 3.83282, 24.618298], [4.435932, 3.832622, 32.991105], [4.435932, 3.832424, 41.363912], [4.571702, 3.889789, 0.000581], [5.506106, 5.583981, 26.710919], [5.506106, 5.583783, 35.083726], [5.506106, 5.583585, 43.456533], [2.683854, 2.763481, 26.710919], [2.683854, 2.763283, 35.083726], [2.683854, 2.763085, 43.456533], [1.615432, 1.012221, 28.804702], [1.615432, 1.012023, 37.177509], [1.615432, 1.011825, 45.550316], [4.435932, 1.694143, 28.803539], [4.435932, 1.693945, 37.176346], [4.435932, 1.693747, 45.549153], [0.933528, 3.832721, 28.804702], [0.933528, 3.832523, 37.177509], [0.933528, 3.832325, 45.550316], [3.754028, 4.514643, 28.803539], [3.754028, 4.514445, 37.176346], [3.754028, 4.514247, 45.549153], [5.504354, 5.58408, 22.524515], [5.504354, 5.583882, 30.897322], [5.504354, 5.583684, 39.270129], [5.504354, 5.583486, 47.642936], [2.685606, 2.763382, 30.897322], [2.685606, 2.763184, 39.270129], [2.685606, 2.762986, 47.642936], [5.50523, 5.584031, 24.617717], [5.50523, 5.583833, 32.990524], [5.50523, 5.583635, 41.363331], [2.68473, 2.763531, 24.617717], [2.68473, 2.763333, 32.990524], [2.68473, 2.763135, 41.363331], [2.8205, 2.8205, -0.0], [5.50523, 5.583932, 28.804121], [5.50523, 5.583734, 37.176928], [5.50523, 5.583536, 45.549735], [2.68473, 2.763432, 28.804121], [2.68473, 2.763234, 37.176928], [2.68473, 2.763036, 45.549735], [2.684546, 5.583981, 26.710919], [2.684546, 5.583783, 35.083726], [2.684546, 5.583585, 43.456533], [5.505414, 2.763481, 26.710919], [5.505414, 2.763283, 35.083726], [5.505414, 2.763085, 43.456533], [2.684914, 5.58408, 22.524515], [2.684914, 5.583882, 30.897322], [2.684914, 5.583684, 39.270129], [2.684914, 5.583486, 47.642936], [5.505046, 2.763382, 30.897322], [5.505046, 2.763184, 39.270129], [5.505046, 2.762986, 47.642936]]}, "structure_after_relaxing_A": {"symbols": ["O", "O", "O", "O", "O", "O", "O", "O", "O", "O", "O", "O", "O", "O", "O", "O", "O", "O", "O", "O", "O", "O", "O", "O", "O", "O", "O", "O", "O", "O", "O", "O", "O", "Sn", "Sn", "Sn", "Sn", "Sn", "Sn", "Sn", "Sn", "Ti", "Ti", "Ti", "Pb", "Pb", "Pb", "Pb", "Pb", "Pb", "Pb", "Pb", "Pb", "Pb", "Pb", "O", "O", "O", "O", "O", "O", "O", "O", "O", "O", "O", "O", "O", "O", "O", "O", "O", "O", "O", "O", "O", "O", "O", "O", "O", "O", "O", "O", "O", "O", "O", "O", "O", "O", "O", "O", "O", "O", "O", "Hf", "Hf", "Hf", "Hf", "Hf", "Hf", "Hf", "Hf", "Hf", "Hf", "Hf", "Hf", "Hf", "Sr", "Sr", "Sr", "Sr", "Sr", "Sr", "Sr", "Sr", "Sr", "Sr", "Sr", "Sr", "Sr"], "cell": [[5.641, 0.0, 0.0], [0.0, 5.641, 0.0], [-0.13577, -0.057563, 49.736138]], "positions": [[1.100876, 1.687277, -0.036856], [1.050175, 1.699817, 8.197232], [0.998722, 1.683105, 16.391925], [3.886907, 1.093763, 8.377546], [3.836752, 1.067669, 16.562549], [1.540181, 4.450969, 49.535455], [1.65535, 4.505841, 8.00392], [1.609579, 4.487052, 16.206997], [4.492083, 3.899786, 8.184234], [4.449084, 3.876993, 16.383642], [0.166938, 5.433859, 2.040503], [0.123296, 5.418026, 10.240289], [0.074449, 5.410797, 18.445204], [2.670243, 2.937441, 2.106025], [2.597961, 2.95782, 10.279238], [2.548021, 2.940288, 18.475398], [1.553092, 1.293992, 4.073851], [1.469079, 1.313488, 12.274889], [1.465796, 1.259579, 20.504565], [4.286688, 1.544049, 3.909741], [4.207654, 1.500688, 12.105044], [4.189236, 1.511152, 20.36382], [1.307661, 4.065239, 4.25464], [1.285233, 4.078218, 12.467155], [1.229027, 4.045675, 20.68117], [4.049526, 4.306201, 4.09304], [4.023808, 4.265418, 12.29731], [3.943291, 4.287634, 20.522513], [5.424268, 0.170203, 6.135813], [5.369591, 0.16088, 14.331909], [2.947527, 2.63614, 6.106094], [2.894925, 2.621086, 14.292961], [2.815272, 2.661737, 22.487729], [-0.007546, -0.007178, -0.037665], [5.591629, 5.620302, 8.190733], [5.543864, 5.600723, 16.386427], [2.771129, 2.799802, 8.190733], [2.726657, 2.77602, 16.388977], [5.614481, 5.630807, 4.085303], [5.566943, 5.609953, 12.286099], [5.522802, 5.589105, 20.495497], [2.788801, 2.817792, 4.08341], [2.746443, 2.789453, 12.286099], [2.70761, 2.76043, 20.513138], [2.760639, 5.613327, 2.117022], [2.720424, 5.563964, 10.316498], [2.673443, 5.518678, 18.518903], [0.022816, 2.861883, 2.063033], [-0.00886, 2.827728, 10.267558], [5.605408, 2.805776, 18.465074], [2.820456, 0.049247, 6.069503], [2.772463, 0.014942, 14.255701], [5.537532, 2.773943, 6.116581], [5.501747, 2.751177, 14.304641], [5.462796, 2.722509, 22.517044], [0.940102, 1.689229, 24.649667], [0.933528, 1.694044, 32.989943], [0.935117, 1.694256, 41.361335], [3.753955, 1.011449, 24.710768], [3.754028, 1.012122, 32.991105], [3.761314, 1.019163, 41.386706], [3.935918, 1.098996, 0.081937], [1.618271, 4.514616, 24.507663], [1.615432, 4.514544, 32.989943], [1.621044, 4.520442, 41.33955], [4.430964, 3.837084, 24.63115], [4.435932, 3.832622, 32.991105], [4.436459, 3.834451, 41.362633], [4.529622, 3.930036, -0.046008], [5.564722, 5.523343, 26.703384], [5.506106, 5.583783, 35.083726], [5.540499, 5.536488, 43.457356], [2.638161, 2.832715, 26.696328], [2.683854, 2.763283, 35.083726], [2.636205, 2.798391, 43.455613], [1.609616, 1.010984, 28.792149], [1.615432, 1.012023, 37.177509], [1.613401, 1.017208, 45.543414], [4.422055, 1.679341, 28.754405], [4.435932, 1.693945, 37.176346], [4.441256, 1.700738, 45.464923], [0.923963, 3.822575, 28.84582], [0.933528, 3.832523, 37.177509], [0.94803, 3.847445, 45.625523], [3.752736, 4.509588, 28.80178], [3.754028, 4.514445, 37.176346], [3.757477, 4.512899, 45.543274], [5.408543, 5.732822, 22.535428], [5.494907, 5.605995, 30.893935], [5.504354, 5.583684, 39.270129], [5.406163, 5.667338, 47.629792], [2.705278, 2.748124, 30.892268], [2.685606, 2.763184, 39.270129], [2.761994, 2.668222, 47.6419], [5.503227, 5.580396, 24.619989], [5.50523, 5.583833, 32.990524], [5.509736, 5.58363, 41.3632], [2.682702, 2.756784, 24.596387], [2.68473, 2.763333, 32.990524], [2.684605, 2.767832, 41.36435], [2.8135, 2.818889, -0.003984], [5.503896, 5.574819, 28.801134], [5.50523, 5.583734, 37.176928], [5.504023, 5.590765, 45.546953], [2.676419, 2.762269, 28.79399], [2.68473, 2.763234, 37.176928], [2.691784, 2.762677, 45.549659], [2.665601, 5.561145, 26.701837], [2.684546, 5.583783, 35.083726], [2.68404, 5.583356, 43.456074], [5.502916, 2.763879, 26.712391], [5.505414, 2.763283, 35.083726], [5.526499, 2.784094, 43.453124], [2.699809, 5.588641, 22.455768], [2.682186, 5.58358, 30.893067], [2.684914, 5.583684, 39.270129], [2.703555, 5.605153, 47.626705], [5.489134, 2.747631, 30.895742], [5.505046, 2.763184, 39.270129], [5.498604, 2.755225, 47.638711]]}}, "run_times": ["r²SCAN relaxation of a strained layer in the DFT code, 4 runs (20 atoms): 56 to 147 s each on 16 vCPUs (Intel Xeon).", "r²SCAN bands and permittivity of a strained layer in the DFT code, 2 runs (20 atoms): 157 to 202 s each on 16 vCPUs (Intel Xeon).", "r²SCAN, HSE06, dielectric-dependent hybrid and spin–orbit levels of a strained layer in the DFT code, 2 runs (20 atoms): 236 to 259 s each on 16 vCPUs (Intel Xeon).", "r²SCAN relaxation of the superlattice (120 atoms): 384 s on 16 vCPUs (Intel Xeon)."]}